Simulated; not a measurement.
{"series": "Responses to fields and strains: Hf0.5Zr0.5O2 with n Ba on cation sites and 2n Ta on cation sites, in a cell of 32 formula units, stress-free", "what_changes": "the number n", "about": "These values are gathered from the members' own records, and the series may have further members that aren't given here. A pair of members is compared in the methods that have both. The methods disagree on it if two put it in opposite orders, each by more than any stated margin, and it's otherwise too close to tell if one is within that margin. Signs are counted likewise. A percentage is null where the mean size is within the margin. Agreement between methods doesn't show that they're right.", "quantities": [{"quantity": "the polar phase's mean static permittivity", "methods_and_checks": ["DFT, for one domain at 0 K, from structures that the learned potential PET-MAD proposed. Each functional has its own relaxations. Against measurements, the static permittivity of stress-free cells in r²SCAN+rVV10 had errors of −31 to +145% (8 values) in HfO2 and its alloys and −11 to +27% (6 values) in ZrO2 and its alloys."], "members": [{"member": "n = 0 (Hf16Zr16O64)", "r²SCAN+rVV10": 22.9, "r²SCAN": 23.6, "PBEsol": 24.2, "LDA": 22.7, "HSE06": 22.7}, {"member": "n = 1 (Zr15Hf14Ta2BaO64)", "r²SCAN+rVV10": 24.5, "r²SCAN": 25.5, "PBEsol": 25.9, "LDA": 24.1, "HSE06": 24.6}, {"member": "n = 2 (Hf13Zr13Ta4Ba2O64)", "r²SCAN+rVV10": 25.4, "r²SCAN": 26.8, "PBEsol": 26.9, "LDA": 24.8, "HSE06": 26.6}], "agreement": {"margin": 0.2, "all methods": {"on_each_member's_sign": {"agree": 3, "disagree": 0}, "on_each_pair's_order": {"agree": 3, "disagree": 0}}, "r²SCAN against r²SCAN+rVV10": {"on_each_member's_sign": {"agree": 3, "disagree": 0}, "on_each_pair's_order": {"agree": 3, "disagree": 0}, "mean_difference": 1.03, "mean_absolute_difference_as_percent_of_the_mean_size": 4.3, "mean_absolute_difference_in_changes_between_members_as_percent_of_their_mean_size": 28.0}, "PBEsol against r²SCAN+rVV10": {"on_each_member's_sign": {"agree": 3, "disagree": 0}, "on_each_pair's_order": {"agree": 3, "disagree": 0}, "mean_difference": 1.4, "mean_absolute_difference_as_percent_of_the_mean_size": 5.8, "mean_absolute_difference_in_changes_between_members_as_percent_of_their_mean_size": 8.0}, "LDA against r²SCAN+rVV10": {"on_each_member's_sign": {"agree": 3, "disagree": 0}, "on_each_pair's_order": {"agree": 3, "disagree": 0}, "mean_difference": -0.4, "mean_absolute_difference_as_percent_of_the_mean_size": 1.6, "mean_absolute_difference_in_changes_between_members_as_percent_of_their_mean_size": 16.0}, "HSE06 against r²SCAN+rVV10": {"on_each_member's_sign": {"agree": 3, "disagree": 0}, "on_each_pair's_order": {"agree": 3, "disagree": 0}, "mean_difference": 0.367, "mean_absolute_difference_as_percent_of_the_mean_size": 2.1, "mean_absolute_difference_in_changes_between_members_as_percent_of_their_mean_size": 56.0}}}, {"quantity": "the polar phase's e33, in C/m²", "methods_and_checks": ["DFT, for one domain at 0 K, from structures that the learned potential PET-MAD proposed. Each functional has its own relaxations. Signs are for an axis along the polarisation, as counted from the fluorite structure. This quantity wasn't checked against measurements in HfO2 or ZrO2."], "members": [{"member": "n = 0 (Hf16Zr16O64)", "r²SCAN+rVV10": -1.52, "r²SCAN": -1.37, "PBEsol": -1.44, "LDA": -1.61, "HSE06": -1.35}, {"member": "n = 1 (Zr15Hf14Ta2BaO64)", "r²SCAN+rVV10": -1.59, "r²SCAN": -1.46, "PBEsol": -1.49, "LDA": -1.7, "HSE06": -1.44}, {"member": "n = 2 (Hf13Zr13Ta4Ba2O64)", "r²SCAN+rVV10": -1.49, "r²SCAN": -1.63, "PBEsol": -1.51, "LDA": -1.51, "HSE06": -2.05}], "agreement": {"margin": 0.015, "all methods": {"on_each_member's_sign": {"agree": 3, "disagree": 0}, "on_each_pair's_order": {"agree": 1, "disagree": 2}}, "r²SCAN against r²SCAN+rVV10": {"on_each_member's_sign": {"agree": 3, "disagree": 0}, "on_each_pair's_order": {"agree": 1, "disagree": 2}, "mean_difference": 0.0467, "mean_absolute_difference_as_percent_of_the_mean_size": 9.1, "mean_absolute_difference_in_changes_between_members_as_percent_of_their_mean_size": 290.0}, "PBEsol against r²SCAN+rVV10": {"on_each_member's_sign": {"agree": 3, "disagree": 0}, "on_each_pair's_order": {"agree": 1, "disagree": 2}, "mean_difference": 0.0533, "mean_absolute_difference_as_percent_of_the_mean_size": 4.3, "mean_absolute_difference_in_changes_between_members_as_percent_of_their_mean_size": 120.0}, "LDA against r²SCAN+rVV10": {"on_each_member's_sign": {"agree": 3, "disagree": 0}, "on_each_pair's_order": {"agree": 3, "disagree": 0}, "mean_difference": -0.0733, "mean_absolute_difference_as_percent_of_the_mean_size": 4.8, "mean_absolute_difference_in_changes_between_members_as_percent_of_their_mean_size": 90.0}, "HSE06 against r²SCAN+rVV10": {"on_each_member's_sign": {"agree": 3, "disagree": 0}, "on_each_pair's_order": {"agree": 1, "disagree": 2}, "mean_difference": -0.08, "mean_absolute_difference_as_percent_of_the_mean_size": 19.1, "mean_absolute_difference_in_changes_between_members_as_percent_of_their_mean_size": 730.0}}}, {"quantity": "the polar phase's d33 with its plane clamped, in pm/V", "methods_and_checks": ["DFT, for one domain at 0 K, from structures that the learned potential PET-MAD proposed. Each functional has its own relaxations. Signs are for an axis along the polarisation, as counted from the fluorite structure. This quantity wasn't checked against measurements in HfO2 or ZrO2."], "members": [{"member": "n = 0 (Hf16Zr16O64)", "r²SCAN+rVV10": -3.88, "r²SCAN": -3.48, "PBEsol": -3.82, "LDA": -4.16, "HSE06": -3.32}, {"member": "n = 1 (Zr15Hf14Ta2BaO64)", "r²SCAN+rVV10": -4.48, "r²SCAN": -4.06, "PBEsol": -4.36, "LDA": -4.84, "HSE06": -3.88}, {"member": "n = 2 (Hf13Zr13Ta4Ba2O64)", "r²SCAN+rVV10": -4.5, "r²SCAN": -5.13, "PBEsol": -4.78, "LDA": -4.47, "HSE06": -6.8}], "agreement": {"margin": 0.05, "all methods": {"on_each_member's_sign": {"agree": 3, "disagree": 0}, "on_each_pair's_order": {"agree": 2, "disagree": 1}}, "r²SCAN against r²SCAN+rVV10": {"on_each_member's_sign": {"agree": 3, "disagree": 0}, "on_each_pair's_order": {"agree": 2, "disagree": 0, "too_close_to_tell": 1}, "mean_difference": 0.0633, "mean_absolute_difference_as_percent_of_the_mean_size": 11.3, "mean_absolute_difference_in_changes_between_members_as_percent_of_their_mean_size": 169.4}, "PBEsol against r²SCAN+rVV10": {"on_each_member's_sign": {"agree": 3, "disagree": 0}, "on_each_pair's_order": {"agree": 2, "disagree": 0, "too_close_to_tell": 1}, "mean_difference": -0.0333, "mean_absolute_difference_as_percent_of_the_mean_size": 3.6, "mean_absolute_difference_in_changes_between_members_as_percent_of_their_mean_size": 64.5}, "LDA against r²SCAN+rVV10": {"on_each_member's_sign": {"agree": 3, "disagree": 0}, "on_each_pair's_order": {"agree": 2, "disagree": 0, "too_close_to_tell": 1}, "mean_difference": -0.203, "mean_absolute_difference_as_percent_of_the_mean_size": 5.2, "mean_absolute_difference_in_changes_between_members_as_percent_of_their_mean_size": 62.9}, "HSE06 against r²SCAN+rVV10": {"on_each_member's_sign": {"agree": 3, "disagree": 0}, "on_each_pair's_order": {"agree": 2, "disagree": 0, "too_close_to_tell": 1}, "mean_difference": -0.38, "mean_absolute_difference_as_percent_of_the_mean_size": 26.9, "mean_absolute_difference_in_changes_between_members_as_percent_of_their_mean_size": 467.7}}}, {"quantity": "the tetragonal phase's mean static permittivity", "methods_and_checks": ["DFT, for one domain at 0 K, from structures that the learned potential PET-MAD proposed. Each functional has its own relaxations. Against measurements, the static permittivity of stress-free cells in r²SCAN+rVV10 had errors of −31 to +145% (8 values) in HfO2 and its alloys and −11 to +27% (6 values) in ZrO2 and its alloys."], "members": [{"member": "n = 0 (Hf16Zr16O64)", "r²SCAN+rVV10": 60.2, "r²SCAN": 77.3, "PBEsol": 63.4, "LDA": 46.2, "HSE06": 62.9}, {"member": "n = 1 (Zr15Hf14Ta2BaO64)", "note": "In every method the tetragonal cell has distorted with the cell's own period, and only 38 to 52% of the Hf and Zr that could have eight bonds keep them. That can halve its permittivity.", "r²SCAN+rVV10": 37.7, "r²SCAN": 40.7, "PBEsol": 39.6, "LDA": 38.0, "HSE06": 42.2}, {"member": "n = 2 (Hf13Zr13Ta4Ba2O64)", "note": "No value in r²SCAN+rVV10. It distorted past our own limits for counting it as that phase."}], "agreement": {"margin": 0.5, "all methods": {"on_each_member's_sign": {"agree": 2, "disagree": 0}, "on_each_pair's_order": {"agree": 1, "disagree": 0}}, "r²SCAN against r²SCAN+rVV10": {"on_each_member's_sign": {"agree": 2, "disagree": 0}, "on_each_pair's_order": {"agree": 1, "disagree": 0}, "mean_difference": 10.0, "mean_absolute_difference_as_percent_of_the_mean_size": 20.5, "mean_absolute_difference_in_changes_between_members_as_percent_of_their_mean_size": 62.7}, "PBEsol against r²SCAN+rVV10": {"on_each_member's_sign": {"agree": 2, "disagree": 0}, "on_each_pair's_order": {"agree": 1, "disagree": 0}, "mean_difference": 2.55, "mean_absolute_difference_as_percent_of_the_mean_size": 5.2, "mean_absolute_difference_in_changes_between_members_as_percent_of_their_mean_size": 5.8}, "LDA against r²SCAN+rVV10": {"on_each_member's_sign": {"agree": 2, "disagree": 0}, "on_each_pair's_order": {"agree": 1, "disagree": 0}, "mean_difference": -6.85, "mean_absolute_difference_as_percent_of_the_mean_size": 14.6, "mean_absolute_difference_in_changes_between_members_as_percent_of_their_mean_size": 63.6}, "HSE06 against r²SCAN+rVV10": {"on_each_member's_sign": {"agree": 2, "disagree": 0}, "on_each_pair's_order": {"agree": 1, "disagree": 0}, "mean_difference": 3.6, "mean_absolute_difference_as_percent_of_the_mean_size": 7.4, "mean_absolute_difference_in_changes_between_members_as_percent_of_their_mean_size": 8.0}}}, {"quantity": "the monoclinic phase's mean static permittivity", "methods_and_checks": ["DFT, for one domain at 0 K, from structures that the learned potential PET-MAD proposed. Each functional has its own relaxations. Against measurements, the static permittivity of stress-free cells in r²SCAN+rVV10 had errors of −31 to +145% (8 values) in HfO2 and its alloys and −11 to +27% (6 values) in ZrO2 and its alloys."], "members": [{"member": "n = 0 (Hf16Zr16O64)", "r²SCAN+rVV10": 18.5, "r²SCAN": 18.8, "PBEsol": 19.4, "LDA": 18.5, "HSE06": 18.1}, {"member": "n = 1 (Zr15Hf14Ta2BaO64)", "r²SCAN+rVV10": 19.8, "r²SCAN": 20.4, "PBEsol": 20.7, "LDA": 19.5, "HSE06": 20.0}, {"member": "n = 2 (Hf13Zr13Ta4Ba2O64)", "note": "In r²SCAN+rVV10, r²SCAN and HSE06 the monoclinic cell lies 26 to 28% of the way from the pure phase to the tetragonal phase, so its permittivity can be far from an undistorted one's.", "r²SCAN+rVV10": 21.3, "r²SCAN": 21.8, "PBEsol": 21.9, "LDA": 21.1, "HSE06": 21.1}], "agreement": {"margin": 0.2, "all methods": {"on_each_member's_sign": {"agree": 3, "disagree": 0}, "on_each_pair's_order": {"agree": 3, "disagree": 0}}, "r²SCAN against r²SCAN+rVV10": {"on_each_member's_sign": {"agree": 3, "disagree": 0}, "on_each_pair's_order": {"agree": 3, "disagree": 0}, "mean_difference": 0.467, "mean_absolute_difference_as_percent_of_the_mean_size": 2.3, "mean_absolute_difference_in_changes_between_members_as_percent_of_their_mean_size": 10.7}, "PBEsol against r²SCAN+rVV10": {"on_each_member's_sign": {"agree": 3, "disagree": 0}, "on_each_pair's_order": {"agree": 3, "disagree": 0}, "mean_difference": 0.8, "mean_absolute_difference_as_percent_of_the_mean_size": 4.0, "mean_absolute_difference_in_changes_between_members_as_percent_of_their_mean_size": 10.7}, "LDA against r²SCAN+rVV10": {"on_each_member's_sign": {"agree": 3, "disagree": 0}, "on_each_pair's_order": {"agree": 3, "disagree": 0}, "mean_difference": -0.167, "mean_absolute_difference_as_percent_of_the_mean_size": 0.8, "mean_absolute_difference_in_changes_between_members_as_percent_of_their_mean_size": 10.7}, "HSE06 against r²SCAN+rVV10": {"on_each_member's_sign": {"agree": 3, "disagree": 0}, "on_each_pair's_order": {"agree": 3, "disagree": 0}, "mean_difference": -0.133, "mean_absolute_difference_as_percent_of_the_mean_size": 1.3, "mean_absolute_difference_in_changes_between_members_as_percent_of_their_mean_size": 21.4}}}]}